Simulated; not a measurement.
{"formula": "K3Y2US6", "space_group": "C2/m", "property": "magnetic ordering temperature, exchange couplings and magnons", "method": {"name": "r²SCAN+rVV10 fit to collinear orders' energies, with a classical Monte Carlo", "program": "The DFT code and UppASD 6.0.2", "known_error": "Our tests had too few crystals with such spins to give its error."}, "notes": ["These values belong to the calculated collinear order, which may well not be the real one, and another order would have others.", "The couplings are from the energies of collinear orders, with the relaxed crystal held. 10 runs were made, in cells of up to 24 atoms. The k-meshes have 30 to 32 points.", "The Curie–Weiss temperature is much rougher than an ordering temperature, and can have the wrong sign where couplings compete.", "With the same couplings, quantum spins S would have mean-field and Curie–Weiss temperatures (S + 1)/S times as large as these classical ones.", "The remaining notes are on the crystal's structure and ground state.", "A partly filled 5f shell has several states in r²SCAN, and a calculation can end in one that is up to 0.1 eV per atom above the lowest, with another gap and another ranking of the magnetic orders.", "The ground state's moments on uranium are the spins alone, without the orbital moments that spin–orbit coupling brings. The real moments on uranium, and their order, may be quite different, or they may vanish.", "r²SCAN puts the filled 5f levels of uranium too high and the empty ones too low, so the real gap may be much wider than r²SCAN's.", "With spin–orbit coupling a gap in r²SCAN+rVV10 is usually too narrow, so it needn't be nearer the real one than the gap without.", "r²SCAN+rVV10 can choose the wrong magnetic order, or give one to a crystal that really has none."], "caution": "Some of these results are doubtful; see the notes after them.", "values": {"curie_temperature_K": null}, "structure": {"cell": {"a": 7.049, "b": 12.209, "c": 7.646, "beta": 107.9}, "sites": [["K", "2a", 0, 0, 0], ["K", "4g", 0, 0.3339, 0], ["Y", "4h", 0, 0.1667, 0.5], ["U", "2d", 0, 0.5, 0.5], ["S", "4i", 0.2288, 0, 0.7061], ["S", "8j", 0.2387, 0.33, 0.7062]], "relaxed_in": "r²SCAN+rVV10", "starting_structure": "a calculated one from the Alexandria database"}, "ground_state": {"method": "r²SCAN+rVV10", "program": "dft", "energy_above_hull_meV_per_atom": 7, "magnetic_order": "ferromagnetic", "kind_of_order_is_decided_in_this_method": false}, "notes_on_the_results": {"notes": ["Those differ slightly, which adds to the error of any difference between the runs, and can by itself fail a check.", "Because of the f moments of U, none of the figures below is given as a value.", "They are fitted to E = −Σ J e·e over pairs of unit vectors, so a positive J favours parallel spins. There are 4 couplings, out to 8.7 Å, which take in those of longer bonds. Of the couplings, 2 are too small to tell from none, and taken as none. The fit misses the energies by 0.16 meV per spin, where those energies span 2.9 meV per spin. So large a misfit could hide weak couplings that matter, so the results are rough. The spins are U 3.0 μB, by the orders' net moments. Spin–orbit coupling is left out, and the functional describes the f moments of U badly, so what follows may be far from the truth.", "The chief couplings in meV, each with the first atom's number of such neighbours: U–U +1.15 (2 at 7.05 Å), +0.19 (4 at 7.05 Å).", "All of one atom's couplings add up to: U +3.07 meV.", "In the model this order is stable against every small turn, so no spiral, canting or other order lies lower.", "In a classical Monte Carlo (UppASD) it orders at 4.6 K, against 12 K in mean field. In one direction its order has next to no stiffness, since its layers or chains are hardly coupled or since couplings cancel, and a lone layer or chain of such spins never quite orders. So the Monte Carlo's figure is only an estimate: the temperature at which the order spreads across the finite sample that was simulated, or across one of its layers. Whether and where the real crystal orders would depend on its anisotropy and on quantum fluctuations, which are left out. The Curie–Weiss temperature is +12 K for these classical spins.", "Magnons, by UppASD's linear spin-wave theory without anisotropy: their band is 3.6 meV wide, and some spins twist almost freely, at least in one direction, so no stiffness is given for the long waves.", "The remaining notes are on the crystal's structure and ground state.", "The magnetic order is undecided, since the lowest states are too close to rank with confidence. The spins lie 7.0 Å or more apart and hardly couple, so they would be paramagnetic at all but the lowest temperatures.", "The gap depends on the order: in r²SCAN+rVV10 and on the same k-points, another state, with opposed spins and no net moment, has a gap that is 0.07 eV wider."]}, "run_times": {"this_property": ["r²SCAN+rVV10 single point, 6 runs (24 atoms, spin-polarised): from 55 s (32 k-points) to 2.0 min (30 k-points) on 16 vCPUs (Intel Xeon), summing to 8.8 min.", "r²SCAN+rVV10 single point, 4 runs (24 atoms, 32 k-points, spin-polarised): 44 to 99 s each on 16 vCPUs (Intel Xeon), summing to 5.0 min.", "UppASD, classical Heisenberg Monte Carlo temperature scan with the model's ground state and spin waves (1 spin and 3 couplings per cell, supercells of some thousands of spins): 20 s on 16 vCPUs (AMD EPYC).", "Together these used 3.8 vCPU-hours."]}}